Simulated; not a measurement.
{"title": "A matched pair for the selective deposition of Mo: MoCl₅, with SiMe₃(NMe₂) as the inhibitor, on Mo(110) and on nitrided HfO₂", "precursor": "MoCl₅ [molybdenum pentachloride]", "inhibitor": "SiMe₃(NMe₂) [(dimethylamino)trimethylsilane]", "co-reactant": "H₂ [hydrogen]", "series": ["Selective deposition: MoCl₅ [molybdenum pentachloride], after SiMe₃(NMe₂) [(dimethylamino)trimethylsilane], on two surfaces. The first is bare Mo(110), and the second is each member in turn"], "method": "Plane-wave PAW DFT, on periodic slabs. Learned potentials quenched any glass and proposed the poses and paths, and r²SCAN+rVV10 refined the lowest, so it gives the structures, bond lengths and charges. The other functionals' energies are single points on those structures, with hybrids only where the slab has a gap. A lower pose or path may exist, and only a few sorts of first reaction were searched. On a layer those were up to three sorts at what is left of the surface, and one attack on the inhibitor.", "known_errors": "Such calculations failed our test of whether they predict a measured selectivity. A kinetic rule, which we fixed beforehand, turned their energies into a call of growth on one surface, on the other, or with no selectivity. It was right for 22 of 50 published cases (44%), where always saying “no selectivity” is right for 25. Of the 25 selective cases it got 6 and had 3 backwards, and it called 9 of the other 25 selective. Where all the functionals agreed it was right for 19 of 38. On 24 further cases it got 11, as does that same guess. This tests the slabs, the energies and that rule together, and says nothing of any one energy's accuracy. The simpler comparisons of rates that are given here weren't tested themselves, and neither they nor the methods' agreement should be read as a forecast of whether or where a film grows. Each surface is one small, ideal patch, which is taken to stay as it is. A rate is that of the most reactive site that was found, however scarce, so a face with few such sites can seem as reactive as one with many. Steps, grain boundaries, dirt, later reactions, the precursor's decomposition in the gas and the growth of nuclei are left out, so a ratio of first steps' rates isn't a film's selectivity. This method's transition states missed our check against measurements: r²SCAN+rVV10 put 18 of 19, mostly of small molecules on silicon and metals, lower against the gas than experiments do, and was off by 0.38 eV on average (76% of their mean size, or 3.7 decades in a rate at 250 °C), and rev-vdW-DF2 by 0.30 eV (59%). A second check judged r²SCAN+rVV10's mean errors by pass marks that we fixed beforehand. Its measurements are mostly of small molecules, and its desorptions mostly of weakly bound ones, near 200 K. The 55 free-energy barriers to desorption from metals were 22% off, mostly too high, which passes, but is no better than guessing one value for all (rev-vdW-DF2 was 30% off, mostly too low, and misses). Without Au and Ag r²SCAN+rVV10's error is 32%, which would miss. The 31 on bare oxides and graphite were 18% off, which passes (rev-vdW-DF2 was 29% off, and misses). The 20 prefactors of desorption were 1.5 decades off, mostly too high, which only just passes, but is no better than guessing one value for all. The 16 free-energy barriers to a first reaction on metals were 26% off, mostly too low, which misses (rev-vdW-DF2 was 26% off, mostly too low, and misses). The 14 free-energy barriers to a layer's decomposition on metals were 51% off, mostly too high, which misses, and is no better than guessing one value for all (rev-vdW-DF2 was 50% off, and misses). The worst was four times too high, in a perfect layer that left its fragments no free site, and 3 more layers gave no value. The 10 chances that a precursor reacts at a collision were 4.2 decades off, too high in 8, which misses, and is no better than guessing one value for all (rev-vdW-DF2 was 4.0 decades off, too high in 8, and misses). About half of those references are our estimates from the dose that saturates a face, whereas the calculation is for its best site. The 12 chances that H₂ or CH₄ reacts at a collision with a metal were 1.6 decades off, too high in 12, which passes (rev-vdW-DF2 was 1.0 decades off, too high in 10, and passes). The 43 full layers' densities were 27% off, which misses. On metals the outcome was right for 42 of 43 molecules that react on heating, and 18 of 27 that leave whole, which misses. Another 5 of its slowest cases hadn't ended. No rate was checked for a precursor of Mo, Ru or Hf, on a native oxide, or for any precursor on a layer. The nitrided HfO₂ slab isn't in its lowest form. The values here count from the slab as it was prepared, unless they say otherwise. We didn't test whether a state has taken a lower form.", "definitions": "Energies are electronic ones, in eV, with no zero-point term. A binding energy, a top and a reaction energy count from the surface and the molecule apart, and are negative where they lie lower. A reaction's top is its highest saddle, or what stands in for one, and its products may lie higher still. Its barrier is that top above the whole molecule's bound state, as it's given. No barrier was searched between that state and the gas or a path's start, so the desorption barrier is taken as the binding's size. A reaction's values are those of the site where its path was followed, and its product may lie lower at another. A table of the fastest reaction's rates takes each method's own fastest at each temperature. But on a layer each reaction's way in from the gas was followed too, and gives the top where it's the harder step. A layer's loss counts from the intact layer, with any co-reactant apart. It's that of one of the better-held molecules, so a weaker one may go sooner, and the last ones later. A method that has no value for it is given r²SCAN+rVV10's in the fates. Those and the uptakes are a freshly dosed layer's, before any co-reactant. A star marks what is bound to the surface, and ·H a molecule or ligand that has taken up a hydrogen.", "rates": {"about": "Rates are by transition-state theory, from each named method's energies on r²SCAN+rVV10's structures, with a value for each temperature. The spread is the range of the methods' logarithms. rev-vdW-DF2 and optB88-vdW are close kin, so their agreement shows little. Gases are ideal, with their translation, rigid rotation, symmetry number and spin. Calculated vibrations are r²SCAN+rVV10's harmonic ones, of the whole molecule and of the surface's light atoms that it engages. A small imaginary one counts as real, and any under 50 cm⁻¹ is raised to that. Vibrations from the clean face are r²SCAN+rVV10's harmonic ones for the same sort of state without the inhibitor, so they leave out any entropy that crowding takes. Estimated vibrations come from a rule of ours, which turns a gas's rigid motions into soft vibrations and is fitted to calculated ones, so their prefactors are only typical ones. On 919 calculated states, most of them outside that fit, it misses the free energy's thermal part by 12% on average (about 13-fold in a rate at 280 °C), and by far more with bulky ligands, so it's shifted to match a like calculated state where there is one. Every site is taken to cover 0.2 nm², to match the calculated one, to ignore its neighbours and to trap each molecule that strikes it while it's empty. Desorption follows from that by detailed balance. “At once” marks a constant over kT/h, about 10¹³ s⁻¹, where this theory fails and no spread is given. A reaction's rate is how fast an unreacted site is converted for good, if that were its only reaction. A product can fall back until its by-product leaves, or until a further step uses it up, which is assumed to take a second. Only the time that a site spends unreacted is counted, so a rate can exceed that step's. A reaction with no barrier, whose product lies below the bound molecule, is taken straight from the gas, with no wait as that molecule, so its rate is an upper limit. A layer's group that leaves as a molecule counts as lost only once it's in the gas. An H atom that splits off an arriving molecule on a metal is assumed not to return. The rate includes the wait for a molecule, so it can't exceed the collisions, and methods that all reach that limit may still differ on the barrier. Tunnelling, other conformers and a weakly bound molecule's free gliding are left out, so the spread isn't the whole error. These are single steps on an ideal face, and not rates of growth.", "celsius": [250, 400, 550], "pressures_Pa": {"precursor": 10, "inhibitor": 100, "co-reactant": 100}}, "surfaces": {"Mo(110)": {"is": "bare Mo(110)", "work_function_eV": {"r²SCAN+rVV10": 4.74}}, "nitrided HfO₂": {"is": "aminated monoclinic HfO₂(001), with 3.8 bridging NH₂ and 3.8 bridging OH per nm²", "slab's_band_edges_from_the_vacuum_eV": {"r²SCAN+rVV10": {"highest_filled": -6.02, "lowest_empty": -1.75}, "HSE06-D3(BJ)": {"highest_filled": -6.7, "lowest_empty": -1.33}}}}, "precursor_on_the_clean_surfaces": {"Mo(110)": {"doubts": ["Some of these results are doubtful; see the notes after them."], "whole_molecule": {"held_by": "4 bonds between its Mo and the face's Mo and 8 bonds between its Cl and the face's Mo", "shortest_distances_Å": {"its Mo to the face's Mo": 2.58, "its Cl to the face's Mo": 2.41}, "its_most_stretched_bond": "Mo–Cl, by 16%", "bader_charge_of_the_bound_molecule_e": -1.8, "binding_energy_eV": {"r²SCAN+rVV10": -6.78, "rev-vdW-DF2": -6.31, "optB88-vdW": -6.23, "spread": "0.55 eV (8%)"}, "vibrations": "calculated", "desorption": {"log10_prefactor_per_second_at_400_C": 17.4, "log10_rate_constant_per_second": {"r²SCAN+rVV10": [-46.6, -32.3, -23.3], "rev-vdW-DF2": [-42.0, -28.8, -20.4], "optB88-vdW": [-41.3, -28.2, -19.9], "spread": [5.3, 3.4]}}}, "fastest_reaction_by_r²SCAN+rVV10_at_400_C": {"equation": "MoCl₅ → MoCl₄* + Cl*", "doubts": ["Some of these results are doubtful; see the notes after them."], "sort": "scission of its Mo–Cl bond", "bader_charge_of_the_gas's_atoms_at_its_end_e": -2.19, "reaction_energy_eV": {"r²SCAN+rVV10": -7.56, "rev-vdW-DF2": -6.98, "optB88-vdW": -6.85, "spread": "0.71 eV (9%)"}, "vibrations": "calculated", "notes_on_the_results": {"doubts": ["No barrier was found on the path to its product, so its rate is an upper limit."]}}, "notes_on_the_results": {"doubts": ["The search for poses also met a reacted state (MoCl₅ → MoCl₃* + Cl* + Cl*) at about -7.7 eV in r²SCAN+rVV10, below the bound molecule and every product on the surface that is given. No path to it is given, so the molecule may be held more firmly than these values and rates suggest."]}}, "nitrided HfO₂": {"cell": "1.06 nm², 128 atoms before the gas, 1×1 k-points and 540 eV", "doubts": ["Some of these results are doubtful; see the notes after them."], "whole_molecule": {"held_by": "1 bond between its Mo and the face's O, 2 bonds between its Cl and the face's Hf, 1 bond between its Mo and the face's N and 4 hydrogen bonds between its Cl and the face's H", "shortest_distances_Å": {"its Mo to the face's O": 1.94, "its Cl to the face's Hf": 2.65, "its Mo to the face's N": 2.3}, "its_most_stretched_bond": "Mo–Cl, by 22%", "bader_charge_of_the_bound_molecule_e": -0.4, "binding_energy_eV": {"r²SCAN+rVV10": -1.97, "rev-vdW-DF2": -1.54, "optB88-vdW": -1.75, "HSE06-D3(BJ)": -2.19, "spread": "0.65 eV (33%)"}, "vibrations": "calculated", "desorption": {"log10_prefactor_per_second_at_400_C": 18.4, "log10_rate_constant_per_second": {"r²SCAN+rVV10": [0.8, 4.7, 7.2], "rev-vdW-DF2": [4.9, 7.9, 9.8], "optB88-vdW": [2.9, 6.3, 8.5], "HSE06-D3(BJ)": [-1.3, 3.1, 5.9], "spread": [6.2, 4.8, 3.9]}}}, "fastest_reaction_by_r²SCAN+rVV10_at_400_C": {"equation": "O–H* + MoCl₅ → O–MoCl₄* + HCl", "sort": "exchange of its Cl with the face's O–H", "lengths_at_its_top_Å": {"O–H, parting": 1.85, "H–Cl, forming": 1.34, "Mo–O, forming": 1.89}, "reaction_energy_with_the_by_product_in_the_gas_eV": {"r²SCAN+rVV10": -1.07, "rev-vdW-DF2": -0.84, "optB88-vdW": -1.03, "HSE06-D3(BJ)": -1.27, "spread": "0.43 eV (40%)"}, "the_same_with_the_product_settled_to_a_lower_form_which_the_rates_do_not_use_eV": {"r²SCAN+rVV10": -1.25, "rev-vdW-DF2": -0.88, "optB88-vdW": -1.02, "HSE06-D3(BJ)": -1.52, "spread": "0.64 eV (51%)"}, "vibrations": "calculated and estimated", "log10_prefactor_per_second_at_400_C": 13.8}, "other_reactions": [{"equation": "MoCl₅ → MoCl₄* + Cl*", "no_result": "DFT followed it, but its top, its product or its rate was unsound, so its values are left out. As calculated it wasn't clearly faster than those that are given, though it might be."}, {"equation": "N–H* + MoCl₅ → N–MoCl₄* + HCl", "r²SCAN+rVV10": {"reaction_energy_with_the_by_product_in_the_gas_eV": -1.8}}], "notes_on_the_results": {"doubts": ["The bound molecule has a bond far longer than in the gas (Mo–Cl, by 22%), so it's only loosely called whole.", "D3's coefficients for Mo switch near these structures, by a step of about 0.11 eV for each such atom, so HSE06-D3(BJ)'s values are less sure."]}}}, "inhibitor_on_the_clean_surfaces": {"Mo(110)": {"whole_molecule": {"held_by": "1 bond between its N and the face's Mo", "shortest_distances_Å": {"its N to the face's Mo": 2.45}, "its_most_stretched_bond": "Si–N, by 5%", "bader_charge_of_the_bound_molecule_e": -0.12, "binding_energy_eV": {"r²SCAN+rVV10": -1.33, "rev-vdW-DF2": -1.1, "optB88-vdW": -1.15, "spread": "0.23 eV (17%)"}, "vibrations": "calculated", "desorption": {"log10_prefactor_per_second_at_400_C": 18.3, "log10_rate_constant_per_second": {"r²SCAN+rVV10": [6.1, 8.9, 10.6], "rev-vdW-DF2": [8.4, 10.6, 12.0], "optB88-vdW": [7.9, 10.3, 11.7], "spread": [2.3, 1.7, 1.4]}}}, "fastest_reaction_by_r²SCAN+rVV10_at_400_C": {"equation": "SiMe₃(NMe₂) → C₅H₁₄NSi* + H*, by C–H scission", "doubts": ["Some of these results are doubtful; see the notes after them."], "sort": "scission of one of its C–H bonds", "lengths_at_its_top_Å": {"C–H, parting": 1.43}, "bader_charge_of_the_gas's_atoms_at_its_end_e": -1.11, "reaction_energy_eV": {"r²SCAN+rVV10": -2.35, "rev-vdW-DF2": -2.03, "optB88-vdW": -1.97, "spread": "0.38 eV (16%)"}, "vibrations": "calculated", "log10_prefactor_per_second_at_400_C": 12.0, "notes_on_the_results": {"doubts": ["By r²SCAN+rVV10 at 400 °C its H could return within a second, so its rate holds only if that H is carried off.", "Its reaction energy is that of a lower form of the product, to which no way was calculated."]}}, "other_reactions": [{"equation": "SiMe₃(NMe₂) → SiC₄H₁₂N* + CH₃*", "doubts": ["Some of these results are doubtful; see the notes after them."], "r²SCAN+rVV10": {"reaction_energy_eV": -2.36}, "notes_on_the_results": {"doubts": ["At 400 °C its product mostly falls back.", "Its reaction energy is that of a lower form of the product, to which no way was calculated."]}}, {"equation": "SiMe₃(NMe₂) → SiMe₃* + NMe₂*", "doubts": ["Some of these results are doubtful; see the notes after them."], "r²SCAN+rVV10": {"reaction_energy_eV": -2.42}, "notes_on_the_results": {"doubts": ["No path was found.", "On its path the molecule comes near its periodic image, so the values include that contact."]}}]}, "nitrided HfO₂": {"cell": "1.06 nm², 128 atoms before the gas, 1×1 k-points and 540 eV", "whole_molecule": {"held_by": "1 hydrogen bond between its N and the face's H", "shortest_distances_Å": {"its N to the face's H": 2.1}, "bader_charge_of_the_bound_molecule_e": 0.02, "binding_energy_eV": {"r²SCAN+rVV10": -0.72, "rev-vdW-DF2": -0.6, "optB88-vdW": -0.81, "HSE06-D3(BJ)": -0.86, "ωB97M-V": -0.77, "spread": "0.26 eV (36%)"}, "vibrations": "calculated", "desorption": {"log10_prefactor_per_second_at_400_C": 17.2, "log10_rate_constant_per_second": {"r²SCAN+rVV10": [11.5, 12.8, "at once"], "rev-vdW-DF2": [12.7, "at once", "at once"], "optB88-vdW": [10.6, 12.1, 13.0], "HSE06-D3(BJ)": [10.2, 11.8, 12.7], "ωB97M-V": [11.0, 12.4, "at once"], "spread": [2.5, null, null]}}}, "fastest_reaction_by_r²SCAN+rVV10_at_400_C": {"equation": "O–H* + SiMe₃(NMe₂) → O–SiMe₃* + HNMe₂", "doubts": ["Its top is the highest structure on the lowest way through all that DFT's search calculated, and may be no true saddle.", "Some of these results are doubtful; see the notes after them."], "sort": "exchange of its NMe₂ with the face's O–H", "lengths_at_its_top_Å": {"O–H, parting": 1.65, "H–N, forming": 1.07, "Si–O, forming": 2.31}, "reaction_energy_with_the_by_product_in_the_gas_eV": {"r²SCAN+rVV10": -0.18, "rev-vdW-DF2": -0.06, "optB88-vdW": -0.22, "HSE06-D3(BJ)": -0.29, "ωB97M-V": -0.26, "spread": "0.23 eV (128%)"}, "desorption_barrier_of_the_by_product_eV": {"r²SCAN+rVV10": 0.37, "rev-vdW-DF2": 0.3, "optB88-vdW": 0.42, "HSE06-D3(BJ)": 0.39, "ωB97M-V": 0.38, "spread": "0.12 eV (32%)"}, "vibrations": "calculated", "log10_prefactor_per_second_at_400_C": 9.5, "notes_on_the_results": {"doubts": ["An approximate top stands in for its transition state, so its rate is rough."]}}, "other_reactions": [{"equation": "SiMe₃(NMe₂) → SiMe₃* + NMe₂*", "r²SCAN+rVV10": {"reaction_energy_eV": 0.06}, "notes_on_the_results": {"doubts": ["At 400 °C its product mostly falls back."]}}, {"equation": "N–H* + SiMe₃(NMe₂) → N–SiMe₃* + HNMe₂", "r²SCAN+rVV10": {"reaction_energy_with_the_by_product_in_the_gas_eV": -0.28}, "notes_on_the_results": {"doubts": ["A path with a saddle 0.75 eV lower was passed over, for its poorer product or its other stages."]}}]}}, "inhibitor_layers": {"Mo(110)": {"form": "a layer of SiC₅H₁₄N from SiMe₃(NMe₂), held by C–Mo and N–Mo bonds (SiMe₃(NMe₂) → SiC₅H₁₄N* + ½ H₂)", "molecules_in_the_cell": 3, "molecules_per_nm2": 2.0, "height_Å": 5.5, "bonds_to_the_face": {"C–Mo": {"for_each_molecule": 2.3, "mean_Å": 2.36}, "N–Mo": {"for_each_molecule": 1.0, "mean_Å": 2.44}}, "share_of_the_face_hidden_from_above": 0.82, "widest_opening_from_above_Å": 1.9, "widest_opening_with_one_missing_Å": 7.2, "energy_of_adding_the_first_eV": {"r²SCAN+rVV10": -1.64, "rev-vdW-DF2": -1.46, "optB88-vdW": -1.42, "spread": "0.22 eV (13%)"}, "loss_by_heat": {"equation": "C₅H₁₄NSi* → CH₂* + C₄H₁₂NSi*", "doubts": ["Only the scission of one of each molecule's Si–C bonds was searched. Its other bonds may part far sooner.", "Some of these results are doubtful; see the notes after them."], "reaction_energy_eV": {"r²SCAN+rVV10": -0.34, "rev-vdW-DF2": -0.27, "optB88-vdW": -0.13, "spread": "0.21 eV (62%)"}, "vibrations": "calculated and estimated", "log10_rate_of_crossing_its_top_per_molecule_per_second": {"r²SCAN+rVV10": [10.1, 10.6, 11.0], "rev-vdW-DF2": [10.3, 10.8, 11.1], "optB88-vdW": [9.4, 10.1, 10.5], "spread": [0.9, 0.7, 0.6]}, "notes_on_the_results": {"doubts": ["By r²SCAN+rVV10 at 400 °C its product mostly falls back, so its rate of crossing is an upper limit on its decomposing by this path.", "In C₅H₁₄NSi* → CH₂* + C₄H₁₂NSi* nothing was followed to the gas. Its products lie where the path ended, which may be far above their lowest places. So the molecule may decompose nearly as fast as it crosses that top."]}}, "loss_by_H₂": {"equation": "C₅H₁₄NSi* + H₂ → SiMe₃(NMe₂) + H*", "doubts": ["Some of these results are doubtful; see the notes after them."], "reaction_energy_with_the_by_product_in_the_gas_eV": {"r²SCAN+rVV10": 0.46, "rev-vdW-DF2": 0.46, "optB88-vdW": 0.58, "spread": "0.12 eV (26%)"}, "vibrations": "calculated", "notes_on_the_results": {"doubts": ["Its path passes through a minimum at -1.47 eV in r²SCAN+rVV10, and its rate includes the wait there, with another state's vibrations standing in for that minimum's.", "This is of H₂'s binding. The bound molecule has a bond far longer than in the gas (H–H, by 25%), so it's only loosely called whole.", "The layer is crowded, in that its weakest molecule gains 0.4 eV less than a lone one in r²SCAN+rVV10. Any one molecule's loss can relieve that, so a fast loss may only thin the layer."]}}}, "nitrided HfO₂": {"no_layer": "No layer was built, since by r²SCAN+rVV10 the whole molecule leaves within a second even at 100 °C, and no reaction that was found would leave a lasting product within an hour at 1 kPa and up to 400 °C."}}, "precursor_on_a_layer_with_one_molecule_missing": {"Mo(110)": {"note": "These take the layer as given, though r²SCAN+rVV10 doesn't show it to stay at 250 or 400 or 550 °C.", "not_searched": ["No further reaction was searched, since in the learned potential the precursor reacts freely with the face itself."], "whole_molecule": {"held_by": "bonding of its Mo to the face's Mo and bonding of its Cl to the face's Mo", "shortest_distances_Å": {"its Cl to the face's Mo": 2.45, "its Mo to the face's Mo": 2.63}, "height_of_its_Mo_above_the_undisturbed_layer's_highest_heavy_atom_Å": -2.5, "bader_charge_of_the_bound_molecule_e": -1.97, "binding_energy_eV": {"r²SCAN+rVV10": -7.35, "rev-vdW-DF2": -6.75, "optB88-vdW": -6.74, "spread": "0.61 eV (8%)"}, "vibrations": "estimated", "desorption": {"log10_prefactor_per_second_at_400_C": 18.1, "log10_rate_constant_per_second": {"r²SCAN+rVV10": [-51.4, -35.9, -26.1], "rev-vdW-DF2": [-45.7, -31.4, -22.4], "optB88-vdW": [-45.6, -31.4, -22.4], "spread": [5.8, 4.5, 3.7]}}}, "fastest_reaction_by_r²SCAN+rVV10_at_400_C": {"equation": "MoCl₅ → MoCl₄* + Cl*", "doubts": ["Some of these results are doubtful; see the notes after them."], "sort": "scission of its Mo–Cl bond", "reaction_energy_eV": {"r²SCAN+rVV10": -7.4, "rev-vdW-DF2": -6.86, "optB88-vdW": -6.82, "spread": "0.58 eV (8%)"}, "vibrations": "from the clean face and estimated", "notes_on_the_results": {"doubts": ["No barrier was found on the path to its product, so its rate is an upper limit.", "That nothing hinders its way from the gas is the learned potential's finding alone."]}}, "other_reactions": [{"equation": "MoCl₅ → its products* (Mo–Cl parted)", "doubts": ["Some of these results are doubtful; see the notes after them."], "r²SCAN+rVV10": {"reaction_energy_eV": -7.59}, "notes_on_the_results": {"doubts": ["No barrier was found.", "That nothing hinders its way from the gas is the learned potential's finding alone."]}}]}}, "comparison": {"about": "These are calculated steps on ideal slabs, and no forecast of whether or where a film grows, even where the methods agree. A rule that we built on such steps called 22 of 50 published cases of selective deposition rightly (44%), where always saying “no selectivity” gets 25. What follows comes from the same states as the rates above. The precursor's uptake is how often an empty site gains it for at least a second. Where the bound molecule stays that long, every collision is assumed to count, less any that a calculated saddle before that state turns back. Otherwise it's the collisions times the chance of its likeliest reaction that leaves its central atom there. It has a range where a product can fall back or carry that atom off, or where the whole molecule, if it ignored its neighbours, would fill most sites but leaves within a second, as the further step that uses that state up takes a second or no time. Where r²SCAN+rVV10 has a by-product leave within that second, its calculated exit is the further step, and gives no range. By our own criterion the inhibitor stays where a lone molecule takes the layer's form within 100 s at 100 Pa, and then can't return to the gas within a second. A form that loses an H to a metal, or an acidic one to a bare metallic nitride's N or a metal's adsorbed O (whose hop to the metal is assumed), stays instead unless it's over 0.2 eV uphill in free energy, with that H adsorbed or gone as H₂ at 0.1 Pa, and always where we lack the H's energy. The layer is then taken to be complete, unless heat removes one of its molecules, or takes one over the top of a scission on a metal (other than a β hydrogen's), within a second, which may only thin it, and the precursor then has no rate. Nor has it where a form that wouldn't last crosses such a top, or loses one of two fragments other than H, sooner than it returns to the gas. Otherwise, where no form stays the surface is taken to be clean, though a few molecules may still break there, and where only another form does, whose layer wasn't calculated, the precursor has no rate. A layer is full by our own cut-off on what a further molecule gains, and a missing molecule's site is as it was before the inhibitor came. Further bonds, cross-links and reactions of a molecule's leftover ligands are left out, and only a few sorts of loss were searched. A form that has given off a by-product is assumed not to return, though on a hydroxylated oxide it might, by taking a neighbouring OH's proton.", "the_inhibitor's_fate": {"Mo(110)": {"note": "These leave out a possible way of decomposing, which wasn't searched.", "r²SCAN+rVV10": ["thins or decomposes", "thins or decomposes", "thins or decomposes"], "rev-vdW-DF2": ["thins or decomposes", "thins or decomposes", "thins or decomposes"], "optB88-vdW": ["thins or decomposes", "thins or decomposes", "thins or decomposes"]}, "nitrided HfO₂": {"r²SCAN+rVV10": ["reacts too slowly to stay", "reacts too slowly to stay", "reacts too slowly to stay"], "rev-vdW-DF2": ["reacts too slowly to stay", "reacts too slowly to stay", "reacts too slowly to stay"], "optB88-vdW": ["reacts too slowly to stay", "reacts too slowly to stay", "reacts too slowly to stay"], "HSE06-D3(BJ)": ["reacts too slowly to stay", "reacts too slowly to stay", "reacts too slowly to stay"], "ωB97M-V": ["reacts too slowly to stay", "reacts too slowly to stay", "reacts too slowly to stay"]}}, "log10_of_the_precursor's_uptake_on_Mo(110)_over_that_on_nitrided HfO₂": {"without the inhibitor": {"r²SCAN+rVV10": [0.0, 0.0, 0.0], "rev-vdW-DF2": [0.0, 0.0, 0.1], "optB88-vdW": [0.0, 0.0, 0.0], "spread": [0.0, 0.0, 0.1]}}, "at_400_C": {"without the inhibitor": "By r²SCAN+rVV10, on Mo(110) the precursor binds by 6.8 eV and stays, and is assumed to be taken up at every collision, which is an upper limit, as any barrier on its way in is left out. On nitrided HfO₂ the precursor is taken up by reacting (O–H* + MoCl₅ → O–MoCl₄* + HCl), at about 10^4 s⁻¹. Its calculated uptake is within tenfold on the two by all 3 methods. It's over 1 s⁻¹ on both by all 3 methods."}}, "run_times": {"about": "Measured hours of all the calculations that this pair draws on, most of which other records share. A card is a GPU.", "programs": ["dft", "dft", "PET-MAD-S 1.6.0", "simple-dftd3 1.7"], "r²SCAN+rVV10": {"core_hours": 2325.14}, "rev-vdW-DF2": {"core_hours": 143.32}, "optB88-vdW": {"core_hours": 128.86}, "HSE06-D3(BJ)": {"core_hours": 162.27, "card_hours": 0.01}, "ωB97M-V": {"core_hours": 149.78, "card_hours": 0.01}, "searches, and other runs": {"core_hours": 476.82, "card_hours": 0.29}}}